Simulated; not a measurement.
{"formula": "Pd3Zn5", "space_group": "Fmmm", "property": "plasma frequency and Fermi velocity", "method": {"name": "r²SCAN", "program": "The DFT code and BoltzTraP2 26.3.1", "known_error": "In our tests on 28 metals, its plasma frequencies missed the measured ones by 13% in the median and were mostly too high, most of all in the magnets Fe and FeSn, at 1.7 and 2.6 times the measured."}, "notes": ["BoltzTraP2 interpolated the bands from 2032 irreducible k-points. The sums over the Fermi surface are at 300 K, without spin–orbit coupling. The plasma frequency is Drude's, unscreened. All electrons are taken to have one mean free path λ, which isn't calculated. Correlations that make electrons heavier are left out."], "caution": "The crystal's structure or ground state is in some doubt; see the notes after the results.", "values": {"plasma_frequency_eV": 6.9, "rms_fermi_velocity_1e5_m_per_s": 8.5, "resistivity_times_mean_free_path_1e-16_ohm_m2": 9.71, "lowest_plasma_frequency_eV": 5.89, "highest_plasma_frequency_eV": 8.08, "resistivity_times_mean_free_path_along_best_axis_1e-16_ohm_m2": 7.49, "resistivity_times_mean_free_path_along_worst_axis_1e-16_ohm_m2": 12.5}, "structure": {"cell": {"a": 5.585, "b": 7.29, "c": 10.978}, "sites": [["Pd", "4a", 0, 0, 0], ["Pd", "8i", 0, 0, 0.2573], ["Zn", "4b", 0, 0, 0.5], ["Zn", "16j", 0.25, 0.25, 0.1261]], "relaxed_in": "r²SCAN", "starting_structure": "a calculated one from the Alexandria database"}, "ground_state": {"method": "r²SCAN", "program": "dft", "energy_above_hull_meV_per_atom": 36, "magnetic_order": "none"}, "notes_on_the_results": {"notes": ["The plasma frequency is 8.08 eV along b, 6.55 along a and 5.89 along c, with a root mean square of 6.90. On their own k-mesh, these sums have 0.35 states per eV and atom at the Fermi level.", "The resistivity times λ is 7.49 × 10⁻¹⁶ Ω m² along b, 10.5 along a and 12.5 along c, with a harmonic mean of 9.71.", "The remaining notes are on the crystal's structure and ground state.", "Another structure of this formula, one from Alexandria in space group Cmmm, lies 17 meV per atom below the crystal."]}, "run_times": {"this_property": ["r²SCAN single point with band energies (8 atoms, 384 k-points, bands at 129 k-points): 20 s on 4 vCPUs (Intel Xeon).", "r²SCAN single point with band energies, 7 runs (8 atoms, 384 k-points): from 7 s (bands at 320 k-points) to 18 s (bands at 1,016 k-points) on 16 vCPUs (AMD EPYC), summing to 91 s.", "BoltzTraP2, band interpolation and Boltzmann transport, 4 runs (8 atoms, 6 bands): from 12 s (129 irreducible k-points) to 31 s (2,032 irreducible k-points) on 4 vCPUs (Intel Xeon), summing to 70 s.", "Together these used 30 vCPU-minutes."]}}